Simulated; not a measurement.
{"formula": "Li5CoN2Br", "space_group": "P4/mmm", "property": "refractive index and optical absorption", "method": {"name": "r²SCAN by independent particles, moved to HSE06's gap, without excitons, local fields, phonons or spin–orbit coupling", "program": "dft", "known_error": "We have no test on magnets, and in our tests on 54 other crystals with direct gaps over 1.2 eV, it missed the refractive index measured below the gap by 3% on average."}, "notes": ["The onsets share the error of HSE06's gap. In our tests on 44 magnetic insulators of 3d metals, HSE06 missed the measured gap, mostly an edge of absorption, by 0.7 eV on average, and was usually too wide.", "The remaining notes are on the crystal's structure and ground state.", "r²SCAN can choose the wrong magnetic order, or give one to a crystal that really has none.", "r²SCAN puts the magnetic metals Cr, Fe and Co too low in energy beside many of their compounds, so this crystal's energy above the hull may be too high."], "caution": "Some of these results are doubtful; see the notes after them.", "values": {"refractive_index_at_long_wavelengths": 2.03, "electronic_permittivity": 4.1, "refractive_index_at_589_nm": 2.12, "refractive_index_at_589_nm_by_polarisation": {"across c": 2.03, "along c": 2.29}, "birefringence_at_long_wavelengths": 0.225, "birefringence_at_589_nm": 0.261, "abbe_number": null, "onset_of_direct_absorption_at_1_per_μm_eV": 2.76, "onset_above_band_gap_eV": 0.2, "onset_of_direct_absorption_at_10_per_μm_eV": 3.85, "direct_absorption_at_589_nm_per_μm": 0, "efficiency_of_an_ideal_solar_cell_0.5_μm_thick_by_direct_absorption_percent": 5.7}, "structure": {"cell": {"a": 4.071, "c": 7.641}, "sites": [["Li", "1a", 0, 0, 0], ["Li", "4i", 0, 0.5, 0.2598], ["Co", "1b", 0, 0, 0.5], ["N", "2g", 0, 0, 0.2685], ["Br", "1c", 0.5, 0.5, 0]], "relaxed_in": "r²SCAN", "starting_structure": "a calculated one from the Alexandria database"}, "ground_state": {"method": "r²SCAN", "program": "dft", "energy_above_hull_meV_per_atom": 6, "magnetic_order": "antiferromagnetic"}, "notes_on_the_results": {"notes": ["Every transition is moved up by 1.50 eV, which makes the least direct gap 2.56 eV, as in HSE06. That is also its band gap.", "The transition across r²SCAN's least direct gap is forbidden or nearly so: its Kane energy 2|p|²/m is under 0.01 eV. The first transition at that point whose mean Kane energy is 1 eV or more lies 2.42 eV higher.", "The polarisations' onsets lie close together: their spread, from where one reaches 1 per μm to where all do, is 0.05 eV.", "Up to 10 eV, the mean ε₂, smoothed by 0.1 eV, has 5 peaks, of which the lowest in energy and the most prominent are 0.29 at 2.9 eV, 2.6 at 3.9 eV, 11 at 5.1 eV and 4.6 at 6.5 eV.", "The mean index rises by 0.0910 from 656 to 486 nm, for an Abbe number of 12.3, which doesn't count, since the crystal absorbs at or near those wavelengths.", "Sunlight (AM1.5G) offers 5.6 mA/cm² above the band gap of 2.56 eV, of which a film 500 nm thick on a mirror, with no reflection at its front, absorbs 2.7. With only the radiative loss of a perfect absorber with that gap, a film's efficiency would be 5.7%. That is as uncertain as the absorption near the edge.", "The shift exceeds the gap that it corrects, so the strength of the absorption near the edge is uncertain. Where that absorption is strong, the index is uncertain too, even at long wavelengths. In a magnet one shift for all transitions is crude, and those within an ion's own shell, which colour many such crystals, are missing.", "The remaining notes are on the crystal's structure and ground state.", "Without a U, the gap in r²SCAN of a compound with moments on an open d shell can be several times too narrow."]}, "run_times": {"this_property": ["HSE06 single point with band energies (18 atoms, 32 k-points, bands at 3 k-points, spin-polarised): 54 s on 16 vCPUs (Intel Xeon).", "r²SCAN single point with independent-particle optics (18 atoms, 200 k-points, 100-point k-mesh for the optics, 114 bands, k·p interpolation between the k-points, spin-polarised): 38 s on 16 vCPUs (Intel Xeon).", "r²SCAN single point with independent-particle optics (18 atoms, 200 k-points, 1 k-point for the optics, 34 empty bands, spin-polarised): 38 s on 16 vCPUs (Intel Xeon).", "Together these used 35 vCPU-minutes."]}}